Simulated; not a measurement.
{"formula": "RbAg2SbS4", "space_group": "P3_221", "property": "an insulator's quasiparticle gap, as photoemission measures it", "method": {"name": "a repeat of G₀W₀, starting from the crystal as relaxed in r²SCAN+rVV10", "program": "VASP 6.6.1", "settings": {"start": "r²SCAN"}, "as_run": ["G₀W₀ was repeated only on a coarser k-mesh and with the smaller bases, with no estimate of the repeat's own error. The corrections for finer meshes and for the largest basis are our DFT code's in both results, and are unchecked."], "by_quantity": ["band gap, least direct gap: G₀W₀ from r²SCAN"], "the_first_calculation_in_general": "One step of many-body perturbation theory corrects a starting functional's band edges for screened exchange and correlation. Excitons, phonons and spin–orbit coupling, which usually lower absorption edges, are left out. Started from r²SCAN it averaged 0.1 eV above 24 simple solids' measured gaps, and started from HSE06 0.3, scattering by 0.2. From r²SCAN, shallow filled d levels left gaps too narrow, by 1.4 eV in CuCl and 0.5 in ZnO, probably partly because our basis is incomplete. Our DFT code calculates the quasiparticle levels. Our own scripts extrapolate them in plane waves and k-points, interpolate the corrections onto the crystal's denser bands, and for heavy atoms may estimate spin–orbit coupling from its effect in r²SCAN."}, "notes": ["VASP repeated G₀W₀ from r²SCAN on the ground state's structure, with its own PAW files, on 1 k-point. A band edge lies off that mesh, so the two codes are taken to differ there as they do on it. VASP also repeated the runs that extrapolate the basis, up to a cutoff of 165 eV in the screening, on a coarse mesh. The corrections for finer meshes and higher cutoffs are our DFT code's."], "caution": "Some of these results are doubtful; see the notes after them.", "values": {"band_gap_by_G₀W₀_from_r²SCAN_in_eV": 2.02, "least_direct_gap_by_G₀W₀_from_r²SCAN_in_eV": 2.14, "excess_of_the_least_direct_gap_over_the_band_gap_by_G₀W₀_from_r²SCAN_in_eV": 0.13}, "structure": {"cell": {"a": 6.617, "c": 16.616}, "sites": [["Rb", "3a", 0.4462, 0, "2/3"], ["Ag", "6c", 0.0952, 0.3912, 0.5719], ["Sb", "3b", 0.2795, 0, "1/6"], ["S", "6c", 0.0189, 0.4969, 0.948], ["S", "6c", 0.0948, 0.7605, 0.5071]], "relaxed_in": "r²SCAN+rVV10", "starting_structure": "a measured one from the Crystallography Open Database"}, "notes_on_the_results": {"notes": ["Band gap by G₀W₀: 2.02 eV with VASP's runs in place of those of our DFT code, against 1.91 from our DFT code alone. The least direct gap is 2.14 eV, against 2.03.", "G₀W₀ was repeated only on a coarser k-mesh and with the smaller bases, with no estimate of the repeat's own error. The corrections for finer meshes and for the largest basis are our DFT code's in both results, and are unchecked."]}, "run_times": {"this_calculation": ["VASP, G₀W₀@r²SCAN quasiparticle energies with their ground state, 3 runs (24 atoms, 1 k-point): from 14 min (1,560 bands, 100 eV screening cutoff) to 26 min (3,180 bands, 165 eV screening cutoff) on 60 vCPUs, summing to 55 min."]}}